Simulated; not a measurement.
{"formula": "CaMgSi", "space_group": "Pnma", "property": "point defect", "of": {"defect": "Si vacancy"}, "method": {"name": "r²SCAN supercell at one k-point, searched from several starting structures in PBEsol, corrected for its size, and set against HSE06's band edges", "program": "VASP 6.6.1, with our DFT code for the band edges and the permittivity, and pydefect 0.10.1 for the correction", "known_error": "Seven anion vacancies' levels were 0.6 eV from measured ones on average; formation energies were 0.5 eV off for Schottky and Frenkel pairs, nearly all in halides, and a like calculation of neutral oxygen vacancies was 0.8 eV off."}, "notes": ["Charges from +4 to +2 were calculated, in a supercell of 48 atoms whose images lie 11.1 Å apart. There, at one mean-value k-point, away from Γ, VASP relaxed five defect structures with PBEsol, and then, with r²SCAN, the best at each charge that the defect held. A relaxation stops, often at its first step in the second functional, once it is predicted to gain under 4 meV more in the first or 8 meV in the second, and that gain is counted. One that runs out of steps may have up to 50 meV left. The size correction (after Kumagai and Oba) uses a static permittivity of 24 to 28 by axis, from our DFT code's perturbation theory with r²SCAN. That functional gives this crystal a direct gap of only 0.18 eV, so the permittivity is a rough one, from a coarse k-mesh that avoids the points of high symmetry."], "caution": "Some of these results are doubtful; see the notes after them.", "values": {"host_band_gap_eV": 0.29, "stable_charges": [2, 1, 0], "further_charges_may_be_stable": true, "transition_levels": [{"charges": "+2/+1", "above_valence_band_eV": 0.24, "below_conduction_band_eV": 0.05, "kind": "shallow donor"}, {"charges": "+1/0", "above_valence_band_eV": 0.28, "below_conduction_band_eV": 0.01, "kind": "shallow donor"}], "formation_energy_with_fermi_level_at_valence_band_top_eV": {"+2": 1.11, "+1": 1.35, "0": 1.63}, "formation_energy_with_fermi_level_in_mid_gap_eV": 1.4, "growth_for_these_energies": {"favours_the_defect": "most", "chemical_potentials_from_elements_at_0_K_eV": {"Si": -1.21}, "in_equilibrium_with": ["solid CaMg₂ from the Materials Project", "solid Ca₂Si from the Materials Project"]}, "opposite_growth": {"chemical_potentials_from_elements_at_0_K_eV": {"Si": -0.06}, "in_equilibrium_with": ["solid CaSi₂ from the Materials Project", "solid Mg₂Si from the Materials Project"], "adds_to_formation_energy_eV": 1.15}}, "structure": {"cell": {"a": 7.473, "b": 4.426, "c": 8.272}, "sites": [["Ca", "4c", 0.0189, 0.25, 0.1811], ["Mg", "4c", 0.1435, 0.25, 0.5639], ["Si", "4c", 0.271, 0.25, 0.8861]], "relaxed_in": "r²SCAN", "starting_structure": "a measured one from the Crystallography Open Database"}, "ground_state": {"method": "r²SCAN", "program": "our DFT code", "energy_above_hull_meV_per_atom": 0, "magnetic_order": "none"}, "notes_on_the_results": {"notes": ["Aligned by the mean electrostatic potential, HSE06's valence-band top lies 0.13 eV below r²SCAN's, and its conduction-band bottom 0.01 eV above r²SCAN's, whose gap is 0.16 eV with the supercell's settings. Unless it is said below, a deep level stays put while those edges move, so its depth changes by that edge's shift.", "The level (+2/+1) is shallow: no supercell had that charge, and a hydrogen-like model with a calculated band mass of 0.61 free-electron masses binds it by roughly 0.049 eV. The level (+1/0) is shallow: no supercell had that charge, and a hydrogen-like model with a calculated band mass of 0.61 free-electron masses binds it by roughly 0.012 eV.", "At a charge of +2, its 4 nearest Mg (at first 2.73 to 2.83 Å away) move about 0.05 Å outwards, and its 5 nearest Ca (at first 3.08 to 3.20 Å away) move about 0.1 Å outwards.", "No run was made at a charge of +1 and 0, so a deeper state there isn't ruled out. No run was made at a negative charge, since the search stops where PBEsol shows no level of the defect's own for more electrons, so such a state isn't ruled out.", "The remaining notes are on the crystal's structure and ground state.", "Learned potentials relaxed some other structures of this formula and put them higher, and DFT didn't calculate them, so one may still be lower.", "In r²SCAN, a gap as narrow as this crystal's is often half the real one, or less."]}, "run_times": {"this_property": ["Our DFT code, r²SCAN single point (12 atoms, 45 k-points): 5 s on 4 vCPUs (AMD EPYC).", "Our DFT code, HSE06 single point with band energies, 3 runs (12 atoms, 54 k-points): from 68 s (bands at 2 k-points) to 87 s (bands at 4 k-points) on 16 vCPUs (AMD EPYC), summing to 3.8 min.", "Our DFT code, r²SCAN single point with band energies (12 atoms, 72 k-points, bands at 4 k-points): 8 s on 4 vCPUs (AMD EPYC).", "Our DFT code, r²SCAN DFPT permittivity and Born charges with their ground state (12 atoms, 45 k-points): 84 s on 16 vCPUs (AMD EPYC).", "Our DFT code, r²SCAN DFPT Γ-point phonons with their ground state (12 atoms, 45 k-points): 5.2 min on 16 vCPUs (AMD EPYC).", "pydefect, finite-size charge corrections, 6 runs: 3 to 4 s each on 4 vCPUs (AMD EPYC), summing to 19 s.", "Its runs, timed or not, include those on the perfect crystal, and any on an element, but not those behind its hull of competing phases."]}}